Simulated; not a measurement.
{"material": "amorphous Si₅₄B₄₆ oxide", "family": "silicate glasses and oxynitrides", "design": {"base": "B", "second": "Si", "second_percent": 54, "third": null, "third_percent": 0, "fourth": null, "fourth_percent": 0, "nitrogen": 0}, "nominal_atomic_percent": {"B": 16.61, "O": 63.9, "Si": 19.49}, "method": "The learned potential PET-MAD-S 1.6 cooled 6 melts of about 97 atoms (starting temperature 4400 to 4500 K) at 120 K/ps, with its pressure corrected to DFT's, to 45% of their starting temperature, and then to 300 K in a few ps. r²SCAN+rVV10 then relaxed each glass's atoms and volume at 0 K. Springs kept the hot anions from pairing. So fast a quench leaves more disorder than a real glass has, and the composition may really crystallise or unmix. VASP then calculated the cells in r²SCAN+rVV10 at one k-point, without spin. A cell counts as relaxed if no force is over 0.15 eV/Å. A learned potential proposes how the ions follow a strain or a field, and directions in which it slides are pinned. That can leave one cell's modulus a fifth too high. The moduli are Voigt's averages, an upper bound. Neighbours are counted within 1.32 times the cation's usual distance to its three nearest anions, and their means are over the cations. The mean bond length averages each kind of bond's median. The formation energy is from the elements' crystals and molecules, whose runs had their own cutoff and k-meshes, with no correction. The electrons' responses are plain r²SCAN's. The spectrum is of independent electrons on a finer mesh, with the empty bands raised by HSE06's shift. Tauc's line is fitted where α is 30,000 to 200,000 per cm, and no gap is given where it ends well below the cells' lowest transitions. The index is at 633 nm, from ε∞ in a finite field, with that spectrum's dispersion.", "check_against_measurements": {"summary": "Against measurements on dense films and bulk glasses of oxides and oxynitrides, this method's mean error, and its root-mean-square error in a change, were: density 1% low and 5% (45 cases); Young's modulus 18% low and 21% (29 cases); index 1% high and 3% (34 cases); dielectric constant κ 3% low and 37% (76 cases); Tauc gap 13% low and 23% (31 cases, and 1 with no value). Over amorphous materials of all sorts, they were 1% high and 2% for 50 bond lengths, and 1% high and 13% for 53 coordination numbers. No formation energy or thermal conductivity was compared.", "properties": {"density": {"bar": "met", "least_change_taken_as_resolved": "12%"}, "Young's modulus": {"bar": "missed, with an error in a change of 21% (23% among films), against a bar of 11% and 64% for predicting no change", "least_change_taken_as_resolved": "26%"}, "refractive index": {"bar": "missed, with an error in a change of 4.1% among films, against a bar of 3.5% and 19% for predicting no change", "least_change_taken_as_resolved": "7%"}, "dielectric constant κ": {"bar": "missed, with an error in a change of 37% (45% among films), against a bar of 15% and 90% for predicting no change", "least_change_taken_as_resolved": "57%"}, "Tauc gap": {"bar": "missed, with an error in a change of 23%, against a bar of 9% and 39% for predicting no change", "least_change_taken_as_resolved": "26%"}, "mean bond length": {"bar": "missed, with an error in a change of 2.7% among films, against a bar of 2% and 22% for predicting no change", "least_change_taken_as_resolved": "4%"}, "mean coordination number": {"bar": "missed, with an error in a change of 13% (15% among films), against a bar of 10% and 69% for predicting no change", "least_change_taken_as_resolved": "17%"}}}, "density_g_per_cm3": {"mean": 2.048, "standard_error": 0.031, "cells": 6}, "youngs_modulus_gpa": {"mean": 40.694, "standard_error": 4.216, "cells": 6}, "refractive_index": {"mean": 1.46, "standard_error": 0.011, "cells": 4}, "static_dielectric_constant": {"mean": 3.602, "standard_error": 0.107, "cells": 4}, "tauc_gap_ev": {"mean": 8.227, "standard_error": 0.037, "cells": 4}, "mean_coordination": {"mean": 3.538, "standard_error": 0.005, "cells": 6}, "mean_bond_length_angstrom": {"mean": 1.522, "standard_error": 0.001, "cells": 6}, "formation_energy_ev_per_atom": {"mean": -2.783, "standard_error": 0.006, "cells": 6}, "reuss_lower_bound_on_youngs_modulus_gpa": 30.26, "neighbours": {"B": {"O": {"number": 2.99, "median_distance_angstrom": 1.368}}, "O": {"B": {"number": 0.772, "median_distance_angstrom": 1.368}, "Si": {"number": 1.226, "median_distance_angstrom": 1.619}}, "Si": {"O": {"number": 4.0, "median_distance_angstrom": 1.619}}}, "spectrum": {"note": "Near and below the gap it includes the defect states that so fast a quench leaves.", "photon_energy_ev": [7.2, 7.7, 8.2, 8.7, 9.2, 9.7, 10.2, 10.7, 11.2], "epsilon_2": [0.0, 0.001, 0.016, 0.131, 0.466, 0.989, 1.49, 1.604, 1.698]}, "notes_on_the_results": {"remarks": ["HSE06's highest filled and lowest empty levels at Γ, which may be a defect's, lie 7.48, 7.55, 7.48, 7.32 eV apart in the cells. It puts the six levels on each side of the gap 1.16 eV further apart, on average, than r²SCAN does.", "Tauc's line is fitted to the cells' mean r²SCAN spectrum of independent electrons, raised by that much, where α is 30,000 to 200,000 cm⁻¹. α first reaches 10,000 cm⁻¹ at 8.45 eV and 100,000 cm⁻¹ at 9.15 eV.", "The cells' own indices are 1.445, 1.451, 1.490, 1.451, and those cells' mean density is 2.061 g/cm³."]}, "run_times": ["melt and quench on the learned potential PET-MAD-S 1.6, 6 runs (97 atoms): 3,060 to 8,305 s each on 4 vCPUs (AMD EPYC, Intel Xeon).", "r²SCAN+rVV10 relaxation in VASP, 6 runs (97 atoms): 259 to 759 s each on 16 vCPUs (AMD EPYC, Intel Xeon).", "r²SCAN response to a field in VASP, 4 runs (97 atoms): 766 to 1,825 s each on 16 vCPUs (AMD EPYC, Intel Xeon).", "r²SCAN response to a field in VASP (again, by damped steps, as the Born charges had missed their sum rule) (97 atoms): 1,019 s on 16 vCPUs (Intel Xeon).", "r²SCAN+rVV10 force constants in VASP, 4 runs (97 atoms): 427 to 694 s each on 16 vCPUs (AMD EPYC, Intel Xeon).", "r²SCAN+rVV10 elastic constants in VASP, 6 runs (97 atoms): 722 to 1,145 s each on 16 vCPUs (AMD EPYC, Intel Xeon).", "HSE06 levels in VASP, 4 runs (97 atoms): 102 to 140 s each on 16 vCPUs (AMD EPYC).", "r²SCAN optical spectrum in VASP, 4 runs (97 atoms): 299 to 414 s each on 16 vCPUs (AMD EPYC, Intel Xeon)."]}